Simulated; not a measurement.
{"property": "core-level binding energies and their shifts (XPS)", "surface": "bare Ti(0001)", "species": "iPrOH (isopropanol), after a reaction on the surface. It is split into C3H7O (bonded to the surface's Ti) and H (bonded to the surface's Ti). Within the adsorbate 1 O–H bond opened.", "structure_from": "r²SCAN+rVV10 in our DFT code relaxed it, after a search with a learned potential. That search was for the whole adsorbate and met this product on the way, so other products may lie lower, and the barrier to it wasn't calculated. In that functional it lies at -3.87 eV from the clean slab and the free adsorbate.", "series": ["Core levels of the products of the adsorption of water and the alcohols, ROH, on bare Ti(0001), changing the group R", "Core levels of the products of the adsorption of iPrOH on the close-packed faces of bare metals, changing the metal"], "slab": "The slab was cut from the bulk crystal, with 4 atomic layers. The lowest 2 are held at the bulk's places. Here its cell has 64 Ti, 3 C, O and 8 H in all, on 1.19 nm², which makes 0.84 of the added species per nm². This slab's lowest state is magnetic in r²SCAN+rVV10, and more weakly so in RPBE, which wasn't checked against a measurement.", "definition": "A binding energy is the energy that takes one electron out of that atom's core shell, with the other electrons relaxed and the nuclei held, as in the main line of an X-ray photoelectron spectrum (XPS). It counts from the Fermi level. For a shift from a gas, the clean face's work function is added. A shift is this line less the other, so that a positive one is a higher binding energy. Its initial-state part is the change in the depth of the shell's Kohn–Sham level without a hole, and its final-state part is the rest, which is negative where the hole is better screened. Satellites, multiplets and vibrations are left out.", "method": "Plane-wave PAW DFT in VASP 6.6.1, in r²SCAN, RPBE and PBEsol, all on that one structure, with a cutoff of 450 eV, real-space projectors, Gaussian smearing of 0.15 eV, a Γ-centred 3×3 mesh, and the Coulomb kernel cut off across the vacuum. The PAW files are Ti_sv, C, O and H. Each energy is the difference of two self-consistent total energies, with and without the hole (ΔSCF). The hole is spherical and has no spin, and the rest of the core is frozen. The runs have no spin. The electron goes to the Fermi level. Our own classical correction, for a charge and its mirror image with the calculated dipole, takes out the repulsion of the hole's periodic images. Charges are Bader's, from critic2, and count the hole's own. They're only a rough guide to a shift, since a hole makes its atom's basin swell, and the border between two atoms of one element moves easily. So a species' gain of Bader electrons overstates what the hole draws from the slab, most of all where its atom is bonded to the surface. A bond here is a distance within about 0.4 Å of the sum of two covalent radii.", "scale": "The calculation gives only differences, so each functional is made to match one measured line of each element, which no shift depends on: O 1s at 539.9 eV in H2O gas (as given by Ozaki et al., 2016); C 1s at 290.84 eV in CH4 gas (as given by Wang and Chong, 2025); Ti 2p3/2 at 453.8 eV from the Fermi level in titanium (as given by the X-Ray Data Booklet).", "known_errors": "Our lab check was on faces of metals, clean and with atoms or small molecules. r²SCAN missed 19 measured shifts of the substrate's own top atoms by 0.07 eV on average, or 20% of their mean size (RPBE by 0.06 eV and PBEsol by 0.06 eV), and by 0.1 at most, and had the right sign in 15 of the 15 of 0.2 eV or more. It missed 34 binding energies by 0.20 eV on average, or 0.05% (RPBE by 0.26 eV and PBEsol by 0.27 eV), and by 0.7 at most. In a change of those from one species or surface to another it missed by 0.29 eV, or 23% of the changes' mean size. That met our own marks. It had no case like this one, with such a species on this sort of substrate, so these values' errors may be larger. On the molecules by which we chose the PAW files, r²SCAN's shifts differed on average from those of all-electron PySCF, whose whole core relaxes, by 0.03 eV for O (2%; 8 molecules; 0.05 eV in the final-state part alone), 0.05 eV for C (1%; 10 molecules; 0.03 eV in the final-state part alone) and 0.09 eV for Ti (3%; 3 molecules; 0.10 eV in the final-state part alone). In tests on Al, Cu or Ru, a line moved by 0.02 eV on average and 0.07 at most with the holes twice as far apart, at the same coverage (6 holes, in PBEsol); by 0.01 eV on average and 0.02 at most with a finer k-mesh (6 holes, in PBEsol); by 0.04 eV on average and 0.14 at most with a cutoff of 600 eV and exact projectors (6 holes, in r²SCAN). At the top of a tall species the holes' distance moved one by 0.11 eV. No thicker slab of a metal was tested. No shift of a surface species from a free molecule was checked against measurements, and such a one also has the error of the face's vacuum level. The lines are for this coverage, and include the field of the species in the other cells. In three PBEsol tests outside metals, a quarter of the coverage moved a line by 0.14 to 0.37 eV, or 14 to 27% of the species' change to the vacuum level. A line also depends on its structure: bonds 0.02 Å shorter moved one molecule's Hf 4f by 0.22 eV.", "substrate": {"about": "Its own lines are of a hole in a supercell of 96 atoms of the bulk crystal, at the slab's calculated lattice. The scales' crystals have lattices of their own, so even a pure metal's line can differ a little from the one that sets its scale.", "binding_energy_eV": {"Ti 2p3/2": {"r²SCAN": 453.73, "RPBE": 453.73, "PBEsol": 453.73}}, "clean_face's_work_function_eV": {"r²SCAN": 4.56, "RPBE": 4.31, "PBEsol": 4.49}, "work_function_with_the_species_in_r²SCAN_eV": 3.81}, "lines": [{"line": "O 1s", "atom": "O1", "which_is": "O in C3H7O, bonded to C, and to 3 Ti of the surface", "atoms_like_it_with_itself": 1, "bond_lengths_ang": {"C": [1.46], "surface Ti": [2.0, 2.14, 2.15]}, "height_over_the_clean_face's_outermost_heavy_atom_ang": 1.3, "binding_energy_eV": {"r²SCAN": 532.22, "RPBE": 532.18, "PBEsol": 532.35}, "shifts": [{"from": "free iPrOH's O bonded to H and C", "eV": {"r²SCAN": -1.71, "RPBE": -1.97, "PBEsol": -1.72}, "initial-state_part_in_r²SCAN_eV": 2.23, "final-state_part_in_r²SCAN_eV": -3.94}], "in_r²SCAN": {"bader_charge_without_and_with_the_hole_e": [-1.27, -0.79], "species'_gain_of_bader_electrons_with_the_hole": 0.42, "correction_for_the_hole's_images_already_included_eV": -0.01}}, {"line": "C 1s", "atom": "C2", "which_is": "C in C3H7O, bonded to H, O and 2 C", "atoms_like_it_with_itself": 1, "bond_lengths_ang": {"H": [1.1], "O": [1.46], "C": [1.51, 1.51]}, "height_over_the_clean_face's_outermost_heavy_atom_ang": 2.8, "binding_energy_eV": {"r²SCAN": 286.78, "RPBE": 286.71, "PBEsol": 286.73}, "shifts": [{"from": "free iPrOH's C bonded to H, O and 2 C", "eV": {"r²SCAN": -0.91, "RPBE": -1.15, "PBEsol": -1.08}, "initial-state_part_in_r²SCAN_eV": 1.71, "final-state_part_in_r²SCAN_eV": -2.62}], "in_r²SCAN": {"bader_charge_without_and_with_the_hole_e": [0.41, -0.64], "species'_gain_of_bader_electrons_with_the_hole": 0.45, "correction_for_the_hole's_images_already_included_eV": -0.03}}, {"line": "C 1s", "atom": "C3", "which_is": "C in C3H7O, bonded to 3 H and C", "atoms_like_it_with_itself": 2, "bond_lengths_ang": {"H": [1.09, 1.09, 1.09], "C": [1.51]}, "height_over_the_clean_face's_outermost_heavy_atom_ang": 3.4, "binding_energy_eV": {"r²SCAN": 285.01, "RPBE": 285.05, "PBEsol": 284.99}, "shifts": [{"from": "free iPrOH's C bonded to 3 H and C (the mean of 2 such atoms, at 290.64 eV in r²SCAN, which lie from 290.56 to 290.73)", "eV": {"r²SCAN": -1.07, "RPBE": -1.26, "PBEsol": -1.19}, "initial-state_part_in_r²SCAN_eV": 1.26, "final-state_part_in_r²SCAN_eV": -2.33}], "in_r²SCAN": {"bader_charge_without_and_with_the_hole_e": [-0.01, -1.16], "species'_gain_of_bader_electrons_with_the_hole": 0.36, "range_of_the_like_atoms'_initial-state_shifts_from_this_one_eV": [0.0, 0.15], "correction_for_the_hole's_images_already_included_eV": -0.05}}, {"line": "Ti 2p3/2", "atom": "Ti4", "which_is": "surface Ti bonded to H and 9 Ti, and to O of the species", "atoms_like_it_with_itself": 2, "bond_lengths_ang": {"H": [2.03], "Ti": "2.76 to 3.06", "species O": [2.14]}, "height_over_the_clean_face's_outermost_heavy_atom_ang": 0.1, "binding_energy_eV": {"r²SCAN": 453.91, "RPBE": 453.92, "PBEsol": 453.92}, "shifts": [{"from": "the substrate's own line", "eV": {"r²SCAN": 0.18, "RPBE": 0.19, "PBEsol": 0.19}, "initial-state_part_in_r²SCAN_eV": 0.37, "final-state_part_in_r²SCAN_eV": -0.19}], "in_r²SCAN": {"bader_charge_without_and_with_the_hole_e": [0.52, -0.18], "correction_for_the_hole's_images_already_included_eV": 0.0}}, {"line": "Ti 2p3/2", "atom": "Ti5", "which_is": "surface Ti bonded to H and 9 Ti", "atoms_like_it_with_itself": 1, "bond_lengths_ang": {"H": [1.84], "Ti": "2.75 to 2.93"}, "height_over_the_clean_face's_outermost_heavy_atom_ang": -0.1, "binding_energy_eV": {"r²SCAN": 453.6, "RPBE": 453.63, "PBEsol": 453.62}, "shifts": [{"from": "the substrate's own line", "eV": {"r²SCAN": -0.13, "RPBE": -0.11, "PBEsol": -0.11}, "initial-state_part_in_r²SCAN_eV": -0.04, "final-state_part_in_r²SCAN_eV": -0.09}], "in_r²SCAN": {"bader_charge_without_and_with_the_hole_e": [0.1, -0.54], "correction_for_the_hole's_images_already_included_eV": 0.0}}, {"line": "Ti 2p3/2", "atom": "Ti6", "which_is": "surface Ti bonded to 9 Ti, and to O of the species", "atoms_like_it_with_itself": 1, "bond_lengths_ang": {"Ti": "2.77 to 2.97", "species O": [2.0]}, "height_over_the_clean_face's_outermost_heavy_atom_ang": 0.0, "binding_energy_eV": {"r²SCAN": 453.79, "RPBE": 453.82, "PBEsol": 453.82}, "shifts": [{"from": "the substrate's own line", "eV": {"r²SCAN": 0.07, "RPBE": 0.08, "PBEsol": 0.09}, "initial-state_part_in_r²SCAN_eV": 0.19, "final-state_part_in_r²SCAN_eV": -0.12}], "in_r²SCAN": {"bader_charge_without_and_with_the_hole_e": [0.12, -0.54], "correction_for_the_hole's_images_already_included_eV": 0.0}}], "agreement_of_the_functionals": {"shifts_whose_sign_they_agree_on": 5, "shifts_whose_sign_they_disagree_on": 0, "other_shifts_within_0.1_eV_of_zero_in_one_or_more": 1, "their_mean_span": "0.12 eV, or 18% of the shifts' mean size"}, "clean_face's_top_atoms'_binding_energies_in_r²SCAN_eV": ["Ti bonded to 9 Ti, 0.0 Å deep: 453.67", "Ti bonded to 12 Ti, 2.2 Å deep: 453.67"], "structure": {"about": "In Å, with z along the outward normal. The atoms with lines are numbered, and the rest of the species and the slab's nearest atoms follow.", "cell_ang": [[11.71, 0.0, 0.0], [-5.855, 10.141, 0.0], [0.0, 0.0, 22.0]], "atoms": ["O1 0.00 0.00 0.00", "C2 -0.17 0.03 1.45", "C3 0.61 1.19 2.03", "Ti4 -1.65 0.62 -1.21", "Ti5 -3.17 -1.86 -1.41", "Ti6 1.31 0.74 -1.32", "C 0.27 -1.31 2.01", "H 1.68 1.07 1.84", "H 0.28 2.14 1.60", "H 0.45 1.23 3.11", "H -1.24 0.16 1.62", "H -0.31 -2.13 1.57", "H 1.33 -1.48 1.81", "H 0.10 -1.34 3.09", "H -1.94 -1.14 -0.24", "Ti -0.28 -1.77 -1.18", "Ti -4.62 -0.99 -3.58", "Ti -1.66 -0.99 -3.55", "Ti -3.15 -3.55 -3.58", "Ti 2.72 1.54 -3.57", "Ti 1.22 -1.00 -3.48", "Ti -0.23 1.54 -3.49", "Ti -3.10 1.51 -3.51", "Ti 4.19 0.71 -1.36", "Ti 2.74 3.24 -1.37", "Ti -6.06 -1.84 -1.34", "Ti -4.60 -4.37 -1.34", "Ti -1.69 -4.38 -1.36", "Ti -4.62 0.68 -1.36", "Ti -3.09 3.20 -1.35", "Ti 2.77 -1.85 -1.40", "Ti -0.19 3.30 -1.40"]}, "run_times": ["the ground state of a slab in VASP, in PBEsol and then RPBE and then r²SCAN (76 atoms): 4,162 s on 16 vCPUs (AMD EPYC).", "a core hole of a slab in VASP, in PBEsol and then RPBE and then r²SCAN, 6 runs (76 atoms): 3,540 to 8,649 s each on 16 vCPUs (AMD EPYC, Intel Xeon)."]}